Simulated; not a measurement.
{"formula": "Ba4Cu3Ge20", "space_group": "Pm-3n", "property": "sound speeds, the Debye temperature, and rough estimates of the thermal conductivity", "method": {"name": "Christoffel's equation for sound, starting from the crystal as relaxed in SCAN", "program": "VASP 6.6.1", "in_general": "The elastic constants, from strained cells in the ground state's own method, give the speeds and the Debye temperature. Cahill's model gives the conductivity of a glass, and Slack's formula a rough one for the crystal, with no scattering calculated and the anharmonicity guessed from Poisson's ratio. In our test on 51 measured crystals, with r²SCAN's elastic constants, Slack's was typically off by a factor of 2.6, either way. The ground state's own program gives the stresses. Our own scripts fit the elastic constants to them, and apply the published formulas."}, "values": {"longitudinal_sound_speed_of_a_polycrystal_in_km/s": null, "shear_sound_speed_of_a_polycrystal_in_km/s": null, "Debye_mean_of_the_sound_speeds_in_km/s": null, "highest_sound_speed_in_any_direction_in_km/s": null, "lowest_sound_speed_in_any_direction_in_km/s": null, "acoustic_impedance_of_a_polycrystal_in_MRayl": null, "Debye_temperature_from_the_elastic_constants_in_K": null, "least_lattice_thermal_conductivity_at_300_K_by_Cahill's_model_in_W/(m_K)": null, "lattice_thermal_conductivity_at_300_K_by_Slack's_formula_in_W/(m_K)": null}, "structure": {"cell": {"a": 10.641}, "sites": [["Ba", "2a", 0, 0, 0], ["Ba", "6c", 0.25, 0, 0.5], ["Cu", "6d", 0.25, 0.5, 0], ["Ge", "16i", 0.1832, 0.1832, 0.1832], ["Ge", "24k", 0, 0.1204, 0.3181]], "relaxed_in": "SCAN", "starting_structure": "a measured one from the Crystallography Open Database"}, "notes_on_the_results": {"notes": ["Sound, from the elastic constants by VASP's SCAN: not settled, since a strained cell's calculation failed."]}, "run_times": {"this_calculation": ["The learned potential PET-OMat, finite-difference Hessian to precondition DFT's relaxation, 2 runs (54 atoms): 13 to 14 s each on 4 vCPUs (Intel Xeon).", "VASP, SCAN relaxation in a fixed cell for the elastic constants, unfinished (54 atoms, 6×6×6 k-mesh): 10 h on 32 vCPUs (Intel Xeon).", "Together these used 320 vCPU-hours."]}}